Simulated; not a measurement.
{"formula": "YCuS2", "space_group": "P2/m", "property": "spin–orbit splittings at the band edges", "method": {"name": "r²SCAN with spin–orbit coupling", "program": "dft", "known_error": "In our tests on 11 semiconductors with no atom heavier than tellurium, r²SCAN's split-off energies were typically 5% under the measured ones (in Carrier and Wei, arXiv:cond-mat/0403409), while its gaps are usually too narrow, and its spin splittings have had only one test against measurement (Sakano et al., arXiv:1205.3005)."}, "notes": ["The bands, and so the gap, were made self-consistent with spin–orbit coupling, with no atom moved.", "The crystal has an inversion, which with time reversal keeps every level twofold, so no band's spins are split.", "Coordinates of k are in the reciprocal axes of the conventional cell.", "The remaining notes are on the crystal's structure and ground state.", "r²SCAN puts Cu's and Ag's filled d levels too high, so such a compound's gap is typically 0.6 to 1.1 eV too narrow, and can close."], "caution": "The crystal's structure or ground state is in some doubt; see the notes after the results.", "values": {"r²SCAN_gap_without_the_coupling_eV": 1.39, "r²SCAN_gap_with_the_coupling_eV": 1.39, "valence_top_at": "Γ", "conduction_bottom_at": "zone-boundary point k = (0.5, 0.5, −0.5)", "valence_spin_splitting_meV": 0, "valence_spin_splitting_coefficient_α_eV_Å": 0, "conduction_spin_splitting_meV": 0, "conduction_spin_splitting_coefficient_α_eV_Å": 0}, "structure": {"cell": {"a": 6.16, "b": 3.905, "c": 6.794, "beta": 90.45}, "sites": [["Y", "1a", 0, 0, 0], ["Y", "1f", 0, 0.5, 0.5], ["Cu", "2m", 0.3752, 0, 0.327], ["S", "2m", 0.2502, 0, 0.6645], ["S", "2n", 0.2521, 0.5, 0.1719]], "relaxed_in": "r²SCAN", "starting_structure": "a calculated one from the Alexandria database"}, "ground_state": {"method": "r²SCAN", "program": "dft", "energy_above_hull_meV_per_atom": 7, "magnetic_order": "none"}, "notes_on_the_results": {"notes": ["Without the coupling, the valence edge at Γ has three levels within 79 meV. With it, the second pair of levels there lies 43 meV lower than the first, and the third 81 meV lower. The closest fit to one threefold level has a split-off energy of 16 meV. That doesn't count as a value, since unrelated levels can fit so small an energy by chance.", "Without the coupling, the conduction edge isn't a threefold level that lies clear of the other bands, so it gets no split-off energy.", "The remaining notes are on the crystal's structure and ground state.", "The crystal lies 7 meV per atom above another structure of this formula, one from the Materials Project in space group Pnma."]}, "run_times": {"this_property": ["r²SCAN+SOC single point with band energies (8 atoms, 60 k-points, with a search for the band edges over many further k-points): 8 s on 16 vCPUs (AMD EPYC)."]}}